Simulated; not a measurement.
{"formula": "MgCN2", "space_group": "P6_3/mmc", "property": "point defect", "of": {"defect": "Zn on Mg's site"}, "method": {"name": "DD-RSH-CAM supercell at one k-point, with the atoms held where r²SCAN left them after a search in PBEsol, and corrected for its size", "program": "VASP 6.6.1, with our DFT code for the band gap and the permittivities, and pydefect 0.10.1 for the correction"}, "notes": ["Charges from +2 to −2 were calculated, in a supercell of 72 atoms whose images lie 9.8 Å apart. There, at one mean-value k-point, away from Γ, VASP relaxed 14 defect structures with PBEsol, and then, with r²SCAN, the best at each charge that the defect held. A relaxation stops, often at its first step in the second functional, once it is predicted to gain under 4 meV more in the first or 8 meV in the second, and that gain is counted. One that runs out of steps may have up to 50 meV left. The size correction (after Kumagai and Oba) uses a static permittivity of 6.0 to 12.1 by axis.", "VASP then ran DD-RSH-CAM on four of the defect's structures and on the perfect cell, with the atoms held. Those are the states that were stable in r²SCAN or might become so, and the hybrid hasn't tested any other charge. The valence-band top is the perfect cell's highest level, moved by r²SCAN's step from its k-point to the true top, and the gap of 6.6 eV is DD-RSH-CAM's by our DFT code. DD-RSH-CAM's share of exact exchange falls from 100% at short range to 31% at long range, which is the inverse of the crystal's electronic permittivity, and is half way between at 0.3 Å.", "An electron that might trap itself beside it wasn't sought. Only the nearest neighbours are listed, so longer bonds may be left out.", "The remaining notes are on the crystal's structure and ground state.", "The gap in r²SCAN is typically 20 to 30% too narrow, by our tests."], "caution": "Some of these results are doubtful; see the notes after them.", "structure": {"cell": {"a": 3.263, "c": 9.421}, "sites": [["Mg", "2a", 0, 0, 0], ["C", "2c", "1/3", "2/3", 0.25], ["N", "4f", "1/3", "2/3", 0.1202]], "relaxed_in": "r²SCAN", "starting_structure": "a calculated one from the Alexandria database"}, "values": {"host_band_gap_eV": 6.61, "stable_charges": null, "transition_levels": [{"charges": "+1/0", "above_valence_band_eV": null, "below_conduction_band_eV": null}, {"charges": "0/-2", "above_valence_band_eV": 6.0, "below_conduction_band_eV": 0.61}]}, "ground_state": {"method": "r²SCAN", "program": "our DFT code", "energy_above_hull_meV_per_atom": 0, "magnetic_order": "none"}, "notes_on_the_results": {"notes": ["The study in r²SCAN has these doubts. A hole traps itself beside it by 0.37 eV, and in the perfect crystal by perhaps 0.22 eV, so the defect hardly binds it, and the energy and levels at a charge of +1 aren't counted. The hybrid ran only on its structures, so a level beside a charge of +1 isn't settled here either.", "As the Fermi level rises through the gap, the defect's charge seems to go from +1 to 0, then −2. (+1/0) isn't settled, and came out 0.54 eV above the valence-band top and 6.07 eV below the conduction-band bottom. (0/−2) lies 6.00 eV above the valence-band top and 0.61 eV below the conduction-band bottom. It takes more than one electron at once, but there the charge −1 lies 0.03 eV higher, so near that a negative U isn't shown.", "Counting from the valence-band top, the study from r²SCAN's energies, in HSE06's gap of 5.0 eV, has (+1/0) at 0.37 eV; (0/−1) at 4.67 eV. That puts (+1/0) 4.60 eV and (0/−1) 0.30 eV below HSE06's conduction-band bottom. That study's energy at a charge of +1 isn't plain r²SCAN's, whose self-interaction tends to spread a carrier. The trapped hole's energy is taken from its orbital, as calculated in the same structure without that carrier. Not all of that study's levels are settled.", "At a charge of 0, it has 6 N at 2.19 Å, where Mg had 6 N at 2.20 Å. At a charge of +1, with one unpaired electron and 60% of the atoms' spin on two N, it has 6 N at 2.07 to 2.52 Å, where Mg had 6 N at 2.20 Å. At a charge of −2, it has 6 N at 2.47 to 2.51 Å, where Mg had 6 N at 2.20 Å.", "With self-interaction taken out, the study in r²SCAN traps a hole 0.37 eV from the valence-band top, at a charge of +1. Methods can differ by half an eV or more on such a carrier, even on one structure.", "In the study in r²SCAN, the last electron at a charge of −2 is bound hardly more deeply, if at all, than one that traps itself in the perfect crystal, which gains 0.70 eV with its self-interaction avoided. So it may belong or pass to the host, and that charge may not be stable.", "Another form of this crystal is 1 meV per atom lower, so this one may be unstable to a distortion that this supercell can't hold."], "on_the_method": {"known_error": "This sort of defect wasn't checked systematically, but donors' levels deeper than 0.1 eV were 0.4 eV from measured ones on average, and anion vacancies' 0.2 eV."}}, "run_times": {"this_property": ["Our DFT code, r²SCAN DFPT permittivity and Born charges with their ground state (8 atoms, 147 k-points, further k-points of its own for the field's response): 14 s on 4 vCPUs (AMD EPYC).", "Our DFT code, RPA@r²SCAN dielectric matrix at one q-point with its ground state (8 atoms, 9 k-points, 780 empty bands, 150 eV screening cutoff): 7 s on 4 vCPUs (AMD EPYC).", "Our DFT code, DD-RSH-CAM single point (8 atoms, 72 k-points): 10 s on 16 vCPUs (AMD EPYC).", "Our DFT code, r²SCAN single point (8 atoms, 147 k-points): 5 s on 4 vCPUs (AMD EPYC).", "Our DFT code, HSE06 single point (8 atoms, 72 k-points): 5 s on 16 vCPUs (Intel Xeon).", "Our DFT code, r²SCAN single point with band energies (8 atoms, 243 k-points, bands at 4 k-points): 3 s on 4 vCPUs (AMD EPYC).", "Our DFT code, r²SCAN DFPT Γ-point phonons, permittivity and Born charges with their ground state (8 atoms, 147 k-points, further k-points of its own for the field's response): 25 s on 4 vCPUs (AMD EPYC).", "pydefect, finite-size charge corrections, 18 runs: 2 to 4 s each on 4 vCPUs (AMD EPYC), summing to 51 s.", "Its runs, timed or not, include those on the perfect crystal, and the semilocal search for the defect's structures."]}}